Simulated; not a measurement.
{"formula": "Ba4OBr6", "space_group": "P6_3mc", "property": "electronic permittivity and Born charges", "method": {"name": "HSE06 perturbation theory, with the ions held, on the structure from r²SCAN+rVV10", "program": "dft", "known_error": "In our tests of HSE06 on 19 crystals without moments, the electronic permittivity was typically 2% from the measured one, and at worst 35% too low."}, "notes": ["The indices and the reflectance, at normal incidence, hold well below the gap and above the vibrations, and the polarisability is by Clausius and Mossotti's relation. A single permittivity is a mean over directions, and the single index and the reflectance follow from the mean electronic permittivity. The principal indices are listed lowest first, and the birefringence is their spread.", "Tensors have x along a and y in the plane of a and b, and a Born tensor is that of the atom at its site's listed position, with a row for each direction of the field. An element's sites are numbered in the structure's order.", "The structure's stability wasn't tested in HSE06.", "The remaining notes are on the crystal's structure and ground state.", "The gap of a halide in r²SCAN+rVV10 is typically 25 to 35% too narrow, by our tests."], "values": {"electronic_permittivity": 3.26, "refractive_index": 1.81, "principal_refractive_indices": [1.804, 1.804, 1.809], "birefringence": 0.005, "reflectance_below_the_gap": 0.082, "electronic_polarisability_Å3_per_formula_unit": 37.2, "electronic_permittivity_tensor": [[3.25, 0, 0], [0, 3.25, 0], [0, 0, 3.27]], "born_charges_e": [{"site": "Ba1", "mean": 2.61, "tensor": [[2.38, 0, 0], [0, 2.38, 0], [0, 0, 3.08]]}, {"site": "Ba2", "mean": 2.61, "tensor": [[2.67, -0.01, -0.19], [-0.01, 2.66, 0.11], [-0.19, 0.11, 2.5]]}, {"site": "O", "mean": -2.62, "tensor": [[-2.6, 0, 0], [0, -2.6, 0], [0, 0, -2.65]]}, {"site": "Br1", "mean": -1.29, "tensor": [[-1.2, -0.23, -0.14], [-0.23, -1.47, 0.08], [-0.13, 0.07, -1.2]]}, {"site": "Br2", "mean": -1.32, "tensor": [[-1.32, 0.12, -0.08], [0.12, -1.19, 0.05], [-0.08, 0.05, -1.45]]}]}, "structure": {"cell": {"a": 10.326, "c": 7.861}, "sites": [["Ba", "2b", "1/3", "2/3", 0], ["Ba", "6c", 0.1989, 0.8011, 0.4179], ["O", "2b", "1/3", "2/3", 0.3189], ["Br", "6c", 0.1413, 0.8587, 0.0228], ["Br", "6c", 0.4703, 0.5297, 0.7106]], "relaxed_in": "r²SCAN+rVV10", "starting_structure": "a calculated one from the Materials Project"}, "ground_state": {"method": "r²SCAN+rVV10", "program": "dft", "energy_above_hull_meV_per_atom": 0, "magnetic_order": "none"}, "run_times": {"this_property": ["HSE06 single point (22 atoms, 2×2×2 k-mesh): 22 s on 16 vCPUs (AMD EPYC).", "HSE06 DFPT permittivity and Born charges with their ground state (22 atoms, 2×2×2 k-mesh, further k-points of its own for the field's response): 61 s on 32 vCPUs (AMD EPYC).", "Together these used 38 vCPU-minutes."]}}